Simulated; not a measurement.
{"formula": "TiNbP", "space_group": "Pnma", "property": "phonon-limited electrical resistivity", "method": {"name": "Harmonic phonons and their coupling to the electrons by linear response in r²SCAN, without spin–orbit coupling, and then the Boltzmann equation, whose result our own script scales to the converged plasma energy", "program": "dft", "known_error": "In our tests it gave 0.35 to 1.6 times the measured resistivities of 37 compounds, and typically 0.85 times."}, "notes": ["The mesh of phonons stands for a supercell 12 Å wide. The electrons' smearing of 0.4 eV, with which the phonons were calculated, can hide a weak charge-density wave. For the sums over the Fermi surface, the phonons and their coupling were interpolated onto a much denser mesh.", "The resistivity that is given without an axis is the inverse of the conductivity's mean over directions, the mean free path is a mean too, and the plasma energy a root mean square.", "The mean free path isn't scaled to the converged plasma energy, and its convergence with the mesh for the Fermi surface wasn't checked. With an eighth of the points on the mesh for the Fermi surface, the resistivity comes out within 1%, and the wire's differs by under 1%. The full mesh's density of states is within 3% of the converged one. The phonons' own mesh wasn't refined. At q = (0, 0, 0.5), q = (0, 0.5, 0.5), q = (0.5, 0, 0) and q = (0.5, 0.5, 0) in the reciprocal axes of the cell that is given, where a distortion would double the primitive cell, the phonons are merely interpolated, so an instability there could be missed.", "In our tests on 20 superconductors, λ in r²SCAN was typically 1.5 times the value inferred from experiment."], "caution": "Some of these results are doubtful; see the notes after them.", "values": {"resistivity_300K_microohm_cm": 35, "resistivity_by_axis_300K_microohm_cm": {"a": 36, "b": 40, "c": 31}, "resistivity_rise_300K_percent_per_K": 0.4, "resistivity_77K_microohm_cm": 3.5, "resistivity_of_8nm_wire_along_best_of_three_axes_300K_microohm_cm": 57, "current_weighted_mean_free_path_300K_nm": 7.8, "drude_lifetime_300K_fs": 18, "electronic_thermal_conductivity_by_wiedemann_franz_300K_W_per_m_K": 21, "plasma_energy_eV": 2.8, "plasma_energy_by_axis_eV": {"a": 2.8, "b": 2.6, "c": 2.9}, "root_mean_square_fermi_speed_1e6_m_per_s": 0.38, "states_of_both_spins_at_fermi_level_per_eV_per_atom": 0.31, "electron_phonon_coupling_lambda": 0.24, "transport_electron_phonon_coupling": 0.24, "phonon_energy_below_which_half_of_the_transport_coupling_lies_meV": 24, "phonon_energy_below_which_half_of_the_resistivity_at_77K_lies_meV": 20}, "structure": {"cell": {"a": 6.478, "b": 3.464, "c": 8.013}, "sites": [["Ti", "4c", 0.1425, 0.25, 0.0625], ["Nb", "4c", 0.0354, 0.25, 0.6736], ["P", "4c", 0.2594, 0.25, 0.3617]], "relaxed_in": "r²SCAN", "starting_structure": "a guess, made by putting other elements into another crystal's structure, and relaxing or resizing it with learned potentials"}, "ground_state": {"method": "r²SCAN", "program": "dft", "energy_above_hull_meV_per_atom": 0, "magnetic_order": "none"}, "notes_on_the_results": {"notes": ["The density of states is averaged over much less than 0.1 eV, and a mean over that range differs from it.", "In μΩ cm, the resistivity is 1207 times the transport coupling, λ_tr, over the square of the plasma energy in eV, times 0.90 for how fully 300 K excites the phonons, and times 1.03 for the rest: the current favours the states that scatter least, and the bands change within kT of the Fermi level. The rise with temperature and the value at 77 K are by Ziman's formula, which at 77 K lay 10 to 80% above the full Boltzmann equation in our tests.", "The wire is a square one along c, the best of three directions at right angles, whose walls scatter every electron diffusely. Wires in other directions may differ: in our two tests on cubic metals, they gave up to 7% more in NiAl, and about twice as much in ReO₃.", "The remaining notes are on the crystal's structure and ground state.", "Learned potentials relaxed some other structures of this formula and put them higher, and DFT didn't calculate them, so one may still be lower."]}, "run_times": {"this_property": ["r²SCAN single point (12 atoms, 60 k-points): 11 s on 4 vCPUs (Intel Xeon).", "r²SCAN single point (12 atoms, 504 k-points): 21 s on 16 vCPUs (Intel Xeon).", "r²SCAN relaxation (12 atoms, 216 k-points, 3 steps): 12 s on 16 vCPUs (Intel Xeon).", "r²SCAN DFPT electron–phonon coupling with its ground state, Boltzmann resistivity and Eliashberg equations (12 atoms, 216 k-points, 8-point q-mesh, 4,096-point fine k- and q-mesh): 64 min on 60 vCPUs (Intel Xeon).", "Together these used 64 vCPU-hours."]}}